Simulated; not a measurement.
{"formula": "La6In2CO", "space_group": "Fm-3m", "property": "surface energy and work function", "of": {"face": "(1 0 0)", "terminations": ["La2In2, with La4CO at 2.59 Å beneath it as cut", "La4CO, with La2In2 at 2.59 Å beneath it as cut"]}, "method": {"name": "r²SCAN on a slab", "program": "dft", "known_error": "In our r²SCAN tests, work functions were 0.2 eV too low on average and up to 0.7 (37 faces of 16 crystals), and five elements' mean surface energies within 21% of measurement; compounds' are untested."}, "notes": ["The surface stress is rough: in our test on one face of a metal, it went from 0.8 to 1.9 N/m with the mesh and the thickness.", "The slab's two sides differ, so its energy and stress are their means, and any pair of numbers is in the order of the terminations.", "The slab is bare and stoichiometric. A learned potential (PET-OMat) chose its cut and starting positions, from which r²SCAN relaxed it, with its middle held. A reconstruction may have been missed, and no other thickness was tried."], "values": {"mean_surface_energy_J_per_m2": 0.88, "work_function_eV": [2.81, 2.71], "mean_tensile_surface_stress_averaged_over_directions_N_per_m": 1.1, "outer_atoms_move_out_from_slab_middle_A": [{"La": -0.02, "In": -0.37}, {"La": 0.05, "C": -0.13, "O": -0.07}]}, "structure": {"cell": {"a": 10.34}, "sites": [["La", "24e", 0.2487, 0, 0], ["In", "8c", 0.25, 0.25, 0.25], ["C", "4a", 0, 0, 0], ["O", "4b", 0.5, 0.5, 0.5]], "relaxed_in": "r²SCAN", "starting_structure": "a calculated one from the Alexandria database", "slab": {"atoms": 30, "thickness_A": 15.5, "surface_cell": {"a": 7.31, "b": 7.31, "gamma": 90.0}}}, "ground_state": {"method": "r²SCAN", "program": "dft", "energy_above_hull_meV_per_atom": 0, "magnetic_order": "none"}, "notes_on_the_results": {"notes": ["The cut breaks 15.0 La–In (3.66 Å), 15.0 La–La (3.64 to 3.68 Å), 1.9 La–C (2.57 Å) and 1.9 La–O (2.60 Å) bonds per nm², for the two new faces together."]}, "run_times": {"this_property": ["The learned potential PET-OMat, first guess at the structure, which DFT may not use (10 atoms): 8 s on 4 vCPUs (Intel Xeon).", "The learned potential PET-OMat, screening and relaxations of candidate slabs, 3 runs (at most 112 atoms): from 49 s (1 face) to 2.9 min (8 faces) on 16 vCPUs (AMD EPYC), summing to 4.6 min.", "r²SCAN relaxation in a fixed cell, 4 runs (cell with vacuum, 5 steps): from 39 s (30 atoms, 25 k-points) to 1.9 min (60 atoms, 15 k-points) on 16 vCPUs (Intel Xeon), summing to 5.5 min.", "r²SCAN single point, 5 runs: from 55 s (30 atoms, 64 k-points, cell with vacuum) to 3.9 min (60 atoms, 40 k-points, cell with vacuum) on 16 vCPUs (Intel Xeon), summing to 9.7 min.", "r²SCAN single point, 3 runs (10 atoms): from 99 s (704 k-points) to 2.2 min (864 k-points) on 4 vCPUs (Intel Xeon), summing to 5.8 min.", "Together these used 5.7 vCPU-hours.", "These runs were for 4 cuts of its faces together."]}}